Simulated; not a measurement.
{"formula": "Ag3Cr2TiSe6", "space_group": "C2/m", "property": "relaxed structure and formation energy", "method": {"name": "r²SCAN", "program": "dft", "known_error": "On magnetic metals in our tests, it missed measured formation enthalpies by 0.08 eV per atom and volumes by 2% on average. Its competing phases and elements may have used any of our builds. Put on one zero, their energies agreed within 0.13 meV per atom in nine of ten, but about one magnetic run in fifty ended in another state."}, "notes": ["A learned potential took the relaxation's first steps, and DFT finished it. No distortion of lower symmetry was looked for, except any that an order of spins or orbitals brings, so the crystal may be unstable against one.", "The hull is built from a list of measured and predicted phases of these elements, in the same method. Most of those were relaxed by a learned potential and then loosely by DFT, which in a few left the potential's cell as it was.", "In our tests the cohesive energies of 22 transition metals missed by 0.4 eV per atom on average, and a compound carries its elements' errors in proportion.", "A label such as Ag1 counts that element's sites, in the structure's order.", "Our list of phases has no other structure of this formula, so none was compared.", "r²SCAN can give a metal moments that are too large, or that the real one lacks, and can choose the wrong order."], "caution": "Some of these results are doubtful; see the notes after them.", "structure": {"cell": {"a": 6.413, "b": 11.094, "c": 7.984, "beta": 104.39}, "sites": [["Ag", "2a", 0, 0, 0], ["Ag", "4g", 0, 0.2965, 0], ["Cr", "4h", 0, 0.1671, 0.5], ["Ti", "2d", 0, 0.5, 0.5], ["Se", "4i", 0.1048, 0, 0.3203], ["Se", "8j", 0.114, 0.329, 0.3189]], "relaxed_in": "r²SCAN", "before_relaxation": {"source": "a calculated one from the Alexandria database", "space_group": "C2/m", "cell": {"a": 6.312, "b": 10.908, "c": 8.186, "beta": 105.58}, "sites": [["Ag", "2a", 0, 0, 0], ["Ag", "4g", 0, 0.29, 0], ["Cr", "4h", 0, 0.1683, 0.5], ["Ti", "2d", 0, 0.5, 0.5], ["Se", "4i", 0.0977, 0, 0.32], ["Se", "8j", 0.1071, 0.3294, 0.3181]]}}, "values": {"formation_energy_eV_per_atom": -0.644, "energy_above_hull_meV_per_atom": 67, "cohesive_energy_eV_per_atom": 3.6, "band_gap_eV": 0.0, "states_at_fermi_level_per_eV_per_atom": 0.05, "unenhanced_sommerfeld_coefficient_mJ_per_K2_per_mol_of_atoms": 0.11, "density_g_per_cm3": 5.73, "volume_Å3_per_atom": 22.93, "magnetic_order": "ferrimagnetic", "kind_of_order_is_decided_in_this_method": false, "net_moment_μB_per_formula_unit": 5.0, "dimensions_of_bonding": 3, "is_polar": false, "nearest_neighbours_Å": {"Ag–Se": 2.48, "Cr–Se": 2.53, "Ti–Se": 2.58}, "neighbours": {"Ag1": "2 Se at 2.48 Å (180° apart)", "Ag2": "2 Se at 2.49 Å (163° apart)", "Cr": "6 Se (2 at 2.53 and 4 at 2.54 Å) [CrSe₆ octahedron, angles 86 to 93°]", "Ti": "6 Se (2 at 2.58 and 4 at 2.60 Å) [TiSe₆ octahedron, angles 86 to 94°]", "Se1": "1 Ag at 2.48 Å, 2 Cr at 2.54 Å and 1 Ti at 2.58 Å", "Se2": "1 Ag at 2.49 Å, 2 Cr at 2.53 and 2.54 Å and 1 Ti at 2.60 Å"}, "shortest_distances_of_other_pairs_Å": {"Ag–Ag": 3.29, "Cr–Ti": 3.69, "Cr–Cr": 3.7}, "lowest_mixture_of_other_formulas": [{"formula": "AgCrSe2", "space_group": "R3m", "share_of_atoms": 0.667, "formation_energy_eV_per_atom": -0.58, "structure_is_from": "the Materials Project"}, {"formula": "TiSe2", "space_group": "P-3m1", "share_of_atoms": 0.25, "formation_energy_eV_per_atom": -1.297, "structure_is_from": "the Materials Project"}, {"formula": "Ag", "share_of_atoms": 0.083}], "energy_above_that_mixture_meV_per_atom": 67}, "notes_on_the_results": {"notes": ["The states at the Fermi level are averaged over about 0.1 eV. Its bands overlap so little that this average may be what gives it most of them, so they and the Sommerfeld coefficient are only rough.", "Through its 6 Se, Cr shares edges with 3 Cr and 3 Ti. Through its 6 Se, Ti shares edges with 6 Cr. That count leaves out Ag.", "The formation energy is relative to fcc Ag, antiferromagnetic bcc Cr, ω-Ti (lower in r²SCAN than its usual form) and trigonal Se.", "The magnetic order is undecided, since the lowest states are too close to rank with confidence.", "The gap depends on the order: in r²SCAN and on the same k-points, another state, with opposed spins and no net moment, has a gap of 0.41 eV.", "Any gap is under 0.05 eV, as the valence and conduction bands touch or nearly do.", "Its bands, in r²SCAN, touch or overlap only slightly, and that functional can close a real gap."]}, "run_times": {"relaxation_and_ground_state": ["The learned potential PET-OMat, first guess at the structure, which DFT may not use (12 atoms): 9 s on 4 vCPUs (AMD EPYC).", "r²SCAN single point, 6 runs (12 atoms): from 11 s (63 k-points, light settings) to 30 s (63 k-points, spin-polarised, light settings) on 4 vCPUs (AMD EPYC), summing to 2.2 min.", "r²SCAN single point, 23 runs (spin-polarised): from 12 s (12 atoms, 96 k-points, light settings) to 2.2 min (24 atoms, 192 k-points) on 16 vCPUs (AMD EPYC), summing to 14 min.", "r²SCAN relaxation, 4 runs (spin-polarised): from 22 s (12 atoms, 63 k-points, 6 steps) to 97 s (24 atoms, 192 k-points, 4 steps) on 16 vCPUs (AMD EPYC), summing to 3.1 min.", "r²SCAN single point with band energies, 5 runs (12 atoms, 384 k-points, spin-polarised): from 45 s (bands at 22 k-points) to 73 s (bands at 246 k-points) on 16 vCPUs (AMD EPYC), summing to 4.7 min.", "Together these used 6.0 vCPU-hours."]}}